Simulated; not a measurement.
{"formula": "PuNi3", "space_group": "R-3m", "property": "a calculation that gave no result", "of": {"calculation": "small strains"}, "method": {"name": "small strains, for the crystal as relaxed in r²SCAN", "program": "The DFT code for the ground state"}, "notes": ["The remaining notes are on the crystal's structure and ground state.", "A partly filled 5f shell has several states in r²SCAN, and a calculation can end in one that is up to 0.1 eV per atom above the lowest, with another gap and another ranking of the magnetic orders. In our tests, r²SCAN's volumes for metals with moments on plutonium ran from 6% too small to 10% too large.", "The ground state's moments on plutonium are the spins alone, without the orbital moments that spin–orbit coupling brings. The real moments on plutonium, and their order, may be quite different, and in many such metals they vanish.", "DFT can miss strong correlation in the 5f bands of plutonium, so the real states at the Fermi level may be quite different.", "r²SCAN can give a metal moments that are too large, or that the real one lacks, and can choose the wrong order."], "caution": "The crystal's structure or ground state is in some doubt; see the notes after the results.", "structure": {"cell": {"a": 4.905, "c": 24.246}, "sites": [["Pu", "3a", 0, 0, 0], ["Pu", "6c", 0, 0, 0.1407], ["Ni", "3b", 0, 0, 0.5], ["Ni", "6c", 0, 0, 0.3329], ["Ni", "18h", 0.1664, 0.8336, 0.2516]], "relaxed_in": "r²SCAN", "starting_structure": "a measured one from the Crystallography Open Database"}, "ground_state": {"method": "r²SCAN", "program": "dft", "energy_above_hull_meV_per_atom": 8, "magnetic_order": "ferrimagnetic", "kind_of_order_is_decided_in_this_method": false}, "notes_on_the_results": {"notes": ["A strained cell's electrons did not reach self-consistency.", "The remaining notes are on the crystal's structure and ground state.", "The magnetic order is undecided, since the lowest states are too close to rank with confidence.", "In its magnetic order, a distortion strains the crystal by up to 0.5% and shifts atoms by up to 0.04 Å, which is averaged out in the structure that is given."]}, "run_times": {"this_calculation": ["r²SCAN relaxation in a fixed cell for the elastic constants, with its SCF unconverged, 23 runs (24 atoms, 324 k-points, spin-polarised): 11 to 79 min each on 16 vCPUs, summing to 12 h.", "r²SCAN relaxation in a fixed cell for the elastic constants, 6 runs (24 atoms, 324 k-points, spin-polarised): from 16 min (6 steps) to 1.8 h (7 steps) on 16 vCPUs, summing to 4.6 h.", "Together these used 260 vCPU-hours."]}}